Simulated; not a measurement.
{"material": "R-3m PtTe(0001) on P-3m1 PdTe₂(0001)", "family": "joints between two conductors", "design": {"substrate": "PdTe2", "film": "PtTe", "fit": 1}, "method": "One abrupt interface between two stoichiometric slabs in vacuum, at 0 K, with the film strained to the substrate. Indices are on the axes of each space group's standard setting. Each crystal was relaxed beforehand in r²SCAN+rVV10 in VASP. The learned potential PET-MAD ranked its faces and endings, and with D3 chose the arrangement, and but for magnetic metals and some other magnets set the film's thinning and inner displacements and each slab's far face, which DFT holds as they are. r²SCAN+rVV10 in our DFT code (PAW, 480 eV, dipole correction) relaxed up to 6 Å on each side of the interface, and the same atoms of each slab alone, for up to three pairs of endings. The values are those of the pair with the highest work of separation less the cost of its two cuts, which is the potential's less what the bare slabs gain in DFT.", "check_against_measurements": {"summary": "The works were compared with published values for 30 pairs. The 6 pairs of solid elements, whose values rest on estimated surface energies, were 0.27 J/m² off (root mean square), but the 24 of a metal on a carbide, nitride or boride, mostly measured as liquid drops and then raised by 28% (the median by which the solid metals' calculated surface energies exceed their liquids' measured surface tensions), were 1.3 J/m² too high on average, and their differences hardly beat predicting none (1.15 against 1.26 J/m²). The work functions of 41 faces, nearly all of elements, were 0.31 eV off, and 0.11 eV too low on average. Works between other compounds, and the distance, are unchecked. About a fifth of the library was added after this comparison: most of its magnets, ordered alloys and semimetals, every crystal of over 24 atoms, and those with Pr, Nd or a noble gas.", "properties": {"work of separation": {"bar": "missed, with an error in a change of 1.18 J/m², against a bar of 0.45 and 1.44 for predicting no change", "least_change_taken_as_resolved": "1.45 J/m²"}, "contact potential": {"bar": "missed, with an error in a change of 0.41 eV, against a bar of 0.30 and 0.82 for predicting no change", "least_change_taken_as_resolved": "0.45 eV"}}}, "warnings": ["Nothing tests how far the two crystals would react in time, or whether this interface could be grown. Other faces, endings or oxygen contents can give very different values."], "substrate": {"formula": "PdTe2", "space_group": "P-3m1", "lattice_lengths_A": [4.056, 4.056, 5.169], "face": "(0001)", "cells_in_the_ending": 1, "outer_planes_before_relaxing": "Te, Pd at 1.4 Å, Te at 2.7 Å", "on_the_relaxed_bare_face": "each element's outermost atom lies at a depth of 0.0 Å for Te and 1.4 Å for Pd", "bare_work_function_eV": 4.87}, "film": {"formula": "PtTe", "space_group": "R-3m", "lattice_lengths_A": [3.96, 3.96, 20.328], "face": "(0001)", "cells_in_the_ending": 1, "outer_planes_before_relaxing": "Te, Pt at 1.2 Å, Pt at 2.7 Å", "on_the_relaxed_bare_face": "each element's outermost atom lies at a depth of 0.0 Å for Te and 1.2 Å for Pt", "note": "The lattice lengths are the unstrained crystal's, and the bare levels the strained film's.", "bare_work_function_eV": 4.86}, "fit": "1 cell of PtTe(0001) on 1 of PdTe₂(0001), with [2-1-10] along [11-20], in 14.2 Å² and 17 atoms; the film is strained by +2.4% and +2.4% in the plane and −2.8% along its normal", "values": {"work_of_separation_J_per_m2": 0.7, "shortest_distance_across_A": 3.45, "contact_potential_eV": -0.01}, "standard_errors": {}, "definitions": {"work_of_separation_J_per_m2": "The energy to part the interface into two relaxed slabs, with the film still strained.", "shortest_distance_across_A": "The shortest distance between an atom of the substrate and one of the film.", "contact_potential_eV": "The film's work function less the substrate's, on the bare faces that join."}, "search": ["the learned potential PET-MAD, with D3's dispersion, relaxed 32 placings, and has a work of separation of 0.72 J/m² for this one", "PdTe₂ ends, before relaxing and in one cell of its face, in Te, Pd at 1.4 Å, Te at 2.7 Å", "PtTe ends, before relaxing and in one cell of its face, in Te, Pt at 1.2 Å, Pt at 2.7 Å"], "other_endings": [], "bonding": "shortest distance across 3.45 Å (Te–Te, the film's atom first); contacts within 1.17 times their covalent radii and 0.7 Å of both atoms' shortest: none", "structure": {"cell_A": [[4.056, 0.0, 0.0], [-2.028, 3.512, 0.0], [0.0, 0.0, 40.32]], "symbols": "Te Pd Te Te Pd Te Te Pd Te Te Pt Pt Te Te Pt Pt Te", "substrate_atoms": 9, "positions_from_the_learned_potential_A": [[2.03, 1.17, 7.19], [2.03, 3.51, 8.56], [-0.0, 2.34, 9.91], [2.03, 1.17, 12.37], [0.0, 0.0, 13.73], [0.0, 2.34, 15.1], [2.03, 1.17, 17.53], [-0.0, 0.0, 18.89], [-0.0, 2.34, 20.25], [-2.01, 3.51, 33.13], [2.04, 1.17, 31.97], [0.01, 2.34, 30.51], [0.01, 0.0, 29.32], [2.04, 1.17, 26.63], [0.01, 2.34, 25.44], [0.01, 0.0, 24.01], [2.04, 1.17, 22.81]], "relaxed_positions_A": [[2.03, 1.17, 7.19], [2.03, 3.51, 8.56], [-0.0, 2.34, 9.91], [2.03, 1.17, 12.37], [0.0, 0.0, 13.73], [0.0, 2.34, 15.1], [2.03, 1.18, 17.52], [0.0, 0.0, 18.88], [0.01, 2.34, 20.26], [-2.06, 3.54, 33.11], [2.0, 1.19, 31.95], [-0.03, 2.37, 30.5], [-0.03, 0.03, 29.31], [2.04, 1.17, 26.61], [0.01, 2.35, 25.42], [0.01, 0.0, 24.0], [2.03, 1.18, 22.8]], "largest_force_eV_per_A": 0.013}, "run_times": ["structure search with the learned potential PET-MAD and D3 (17 atoms): 85 s on 16 vCPUs (AMD EPYC).", "r²SCAN+rVV10 relaxation of a slab in our DFT code, 3 runs (8 to 17 atoms): 25 to 57 s each on 16 vCPUs (AMD EPYC).", "r²SCAN+rVV10 single point of a slab in our DFT code, 3 runs (8 to 17 atoms): 14 to 46 s each on 16 vCPUs (AMD EPYC)."]}